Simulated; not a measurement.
{"material": "HfO2 with La on 6.25% of the cation sites and Nb on 6.25% of the cation sites, as a (001) film at +2% biaxial strain", "wanted": "its permittivity, stiffness and piezoelectric constants", "series": ["Fluorite oxides with 2 La on cation sites and 2 Nb on cation sites, in a cell of 32 formula units, as a (001) film at +2% strain: the host changes", "HfO2 with 2 X on cation sites and 2 Nb on cation sites, in a cell of 32 formula units, as a (001) film at +2% strain: the element X changes", "HfO2 with 2 La on cation sites and 2 Nb on cation sites, in a cell of 32 formula units, as a (001) film: the strain changes"], "method": "Plane-wave PAW DFT in our DFT code, at 0 K, in a neutral periodic cell of 32 formula units, Hf28La2Nb2O64, with a smooth cutoff centred at 570 eV (510 in HSE06). Structures were searched with the learned potential PET-MAD, and relaxed on the forces of r²SCAN+rVV10. The cations are in one fixed quasi-random arrangement. The search for the tetragonal phase leans against forms in which Hf and Zr lose their eighth bond, so such a form can lie lower. The film is a bulk cell with no surfaces, whose plane is held at this strain from the same composition's stress-free polar phase (positive is tensile). It can stretch and shear out of that plane. The other phases are clamped to that plane, each in the lowest of the orientations that fit it best. One that wasn't found may last in an orientation that fits less well. Values in r²SCAN, PBEsol and LDA are each relaxed again in that functional, on its own lattice. Gaps are between the last filled and the first empty level on four k-points that include Γ, after a search for lower electronic states, and HSE06's are on the r²SCAN+rVV10 structures. Optical permittivities and Born charges are by perturbation theory, on k-points that our DFT code refines. The ions' harmonic response, the stiffness and the Berry phases are by finite differences on the k-point (¼, ¼, ¼).", "definitions": "Permittivities are relative and at fixed strain, stiffnesses are at fixed field, and piezoelectric constants are the proper ones. All are those of one domain, with no part from moving walls, hopping defects or a change of phase. Axes 1, 2 and 3 are x, y and z, which lie along or near each cell's a, b and c. In the polar phase a is the long axis, and c points along the polarisation as counted from the fluorite structure. The tetragonal phase has a cell like the fluorite's, and its fourfold axis is that of its largest shift, which is usually a. d33f is along the normal of the film, with the plane across it clamped. A mean is a third of the trace. Stiffnesses are the slopes of the stress in the strained state, and C13 is that of σ3. The effective polar frequency is that at which one vibration with all the Born charges' strength would give the ions' part of the permittivity. The shifts are means along axis 3, for a field or a strain along it, and linearity is tested only there. Coordinations are Hoppe's effective ones.", "known_errors": ["Mean errors of r²SCAN+rVV10 against measurements at room temperature, with marks that were set beforehand: monoclinic and polar fluorites' static permittivity, 17% on 4 values (mark 25%); bulk yttria-stabilised zirconia's static permittivity, 21% on 4 values (mark 20%) and 44% on 1 change with doping, which misses; doped tetragonal and cubic films' static permittivity, 41% on 6 values (mark 25%), which misses; yttria-stabilised zirconia's optical permittivity, 9% on 1 value (mark 10%).", "For HfO2 and its alloys alone, the sizes were off by these amounts: static permittivity −31 to +145% (8 values).", "For ZrO2 and its alloys alone, the sizes were off by these amounts: static permittivity −11 to +27% (6 values); optical permittivity +9% (1 value).", "Laboratories differ by up to about half on these permittivities. Stiffnesses, piezoelectric constants, strained films and uncompensated vacancies weren't checked against measurements.", "Against denser k-meshes, in one or two doped cells, the semilocal permittivities, stiffnesses and e33 moved by 0.2% at most, and the shears' e by under 2%, but the one k-point splits tetragonal HfO2's two equal principal values by up to 6%.", "In 16 polar cells VASP, along our DFT code's patterns of shifts, differed on average by 2.9% in the ions' part of ε33, 3.7% in e33 and 0.6% in C33.", "In 3 doped hafnias, the standard deviation between two or three quasi-random arrangements was 0 to 2% in the monoclinic phase's mean static permittivity, 1 to 5% in the polar one's, 18 to 39% in the tetragonal one's and 7 to 43% in e33.", "In 5 doped zirconias, the standard deviation between two or three quasi-random arrangements was 0 to 1% in the monoclinic phase's mean static permittivity, 1 to 10% in the polar one's, 2 to 7% in the tetragonal one's and 3 to 32% in e33."], "doubts": ["Some of these results are doubtful; see the notes after them."], "phases": {"polar orthorhombic (Pca2₁)": {"mean_static_permittivity": {"r²SCAN+rVV10": 26.5, "r²SCAN": 28.4, "PBEsol": 28.2, "LDA": 25.9}, "static_permittivity_normal_to_the_film": {"r²SCAN+rVV10": 26.8, "r²SCAN": 29.5, "PBEsol": 28.0, "LDA": 25.2}, "static_permittivity_11_22_33": {"r²SCAN+rVV10": [21.5, 31.1, 26.8], "r²SCAN": [21.5, 34.3, 29.5], "PBEsol": [23.1, 33.6, 28.0], "LDA": [22.3, 30.1, 25.2]}, "mean_optical_permittivity": {"r²SCAN+rVV10": 4.81, "r²SCAN": 4.77, "PBEsol": 5.24, "LDA": 5.28}, "e33_C_per_m2": {"r²SCAN+rVV10": -2.38, "r²SCAN": -2.65, "PBEsol": -2.28, "LDA": -2.24}, "e31_C_per_m2": {"r²SCAN+rVV10": -3.77, "r²SCAN": -4.99, "PBEsol": -3.61, "LDA": -2.7}, "e32_C_per_m2": {"r²SCAN+rVV10": -2.13, "r²SCAN": -2.56, "PBEsol": -2.06, "LDA": -1.76}, "e15_C_per_m2": {"r²SCAN+rVV10": -0.68, "r²SCAN": -0.87, "PBEsol": -0.67, "LDA": -0.5}, "e24_C_per_m2": {"r²SCAN+rVV10": 0.39, "r²SCAN": 0.19, "PBEsol": 0.43, "LDA": 0.55}, "d33f_pm_per_V": {"r²SCAN+rVV10": -7.09, "r²SCAN": -8.44, "PBEsol": -7.04, "LDA": -6.67}, "C11_C22_C33_GPa": {"r²SCAN+rVV10": [194, 354, 342], "r²SCAN": [90, 331, 332], "PBEsol": [195, 340, 330], "LDA": [280, 371, 342]}, "C23_C13_C12_GPa": {"r²SCAN+rVV10": [105, 51, 55], "r²SCAN": [92, 12, 9], "PBEsol": [104, 56, 58], "LDA": [118, 86, 97]}, "C44_C55_C66_GPa": {"r²SCAN+rVV10": [84, 62, 99], "r²SCAN": [79, 41, 86], "PBEsol": [79, 57, 93], "LDA": [86, 75, 109]}, "gap_eV": {"r²SCAN+rVV10": 3.53, "r²SCAN": 3.6, "PBEsol": 3.13, "LDA": 3.09, "HSE06": 4.64}, "lattice_constants_A": {"r²SCAN+rVV10": [5.362, 5.16, 5.024], "r²SCAN": [5.382, 5.172, 5.047], "PBEsol": [5.357, 5.158, 5.02], "LDA": [5.307, 5.118, 4.968]}, "what_explains_them_in_r²SCAN+rVV10": {"angles_deg": [89.5, 89.8, 90.0], "volume_per_cation_site_A3": 34.75, "density_g_per_cm3": 9.685, "by_element": {"La": {"coordination": 6.8, "bond_A": 2.391, "bader_charge_e": 2.16, "mean_born_charge_e": 4.3, "shift_against_O_pm_per_MV_per_cm": 1.11, "shift_against_O_pm_per_percent_of_strain": -2.6}, "Hf": {"coordination": 6.5, "bond_A": 2.141, "bader_charge_e": 2.73, "mean_born_charge_e": 5.23, "shift_against_O_pm_per_MV_per_cm": 0.93, "shift_against_O_pm_per_percent_of_strain": -1.52}, "Nb": {"coordination": 5.9, "bond_A": 2.034, "bader_charge_e": 2.86, "mean_born_charge_e": 6.12, "shift_against_O_pm_per_MV_per_cm": 1.01, "shift_against_O_pm_per_percent_of_strain": -1.59}, "O": {"coordination": 3.2, "bond_A": 2.138, "bader_charge_e": -1.35, "mean_born_charge_e": -2.61}}, "mean_stress_in_the_plane_GPa": 7.7, "anions'_mean_polar_shift_A": 0.251, "effective_polar_frequency_per_cm": 268, "ions'_part_of_the_permittivity_33": {"linear": 22.1, "between fields of ±1 MV/cm": 22.1}, "with_the_ions_clamped": {"e33_C_per_m2": 0.58, "C33_GPa": 424}, "ions'_part_of_e33_C_per_m2": {"linear": -2.96, "between strains of ±0.5%": -2.96}}}, "tetragonal (P4₂/nmc)": {"not_found": "It relaxed to a structure nearer to the polar phase. It ended 0.12 Å rms from the pure polar phase, with 0 atoms over 0.7 Å from its sites, and 11% of the way to the Pbcn phase."}, "monoclinic (P2₁/c)": {"orientation": "It has its long axis (when stress-free) in the film's plane and its twofold axis in the film's plane.", "mean_static_permittivity": {"r²SCAN+rVV10": 19.9, "r²SCAN": 20.5, "PBEsol": 20.6, "LDA": 19.5}, "static_permittivity_normal_to_the_film": {"r²SCAN+rVV10": 23.2, "r²SCAN": 23.8, "PBEsol": 23.9, "LDA": 22.6}, "static_permittivity's_principal_values": {"r²SCAN+rVV10": [16.0, 19.9, 23.9], "r²SCAN": [16.3, 20.5, 24.8], "PBEsol": [16.7, 20.6, 24.4], "LDA": [15.9, 19.6, 22.9]}, "mean_optical_permittivity": {"r²SCAN+rVV10": 4.67, "r²SCAN": 4.64, "PBEsol": 5.06, "LDA": 5.09}, "gap_eV": {"r²SCAN+rVV10": 3.41, "r²SCAN": 3.44, "PBEsol": 3.0, "LDA": 2.99, "HSE06": 4.5}, "lattice_constants_A": {"r²SCAN+rVV10": [5.362, 5.16, 5.146], "r²SCAN": [5.382, 5.172, 5.159], "PBEsol": [5.357, 5.158, 5.146], "LDA": [5.307, 5.118, 5.104]}, "what_explains_them_in_r²SCAN+rVV10": {"angles_deg": [90.6, 99.1, 90.0], "volume_per_cation_site_A3": 35.14, "density_g_per_cm3": 9.576, "by_element": {"La": {"coordination": 6.6, "bond_A": 2.349, "bader_charge_e": 2.14, "mean_born_charge_e": 4.32, "shift_against_O_pm_per_MV_per_cm": 0.76}, "Hf": {"coordination": 6.6, "bond_A": 2.125, "bader_charge_e": 2.72, "mean_born_charge_e": 5.18, "shift_against_O_pm_per_MV_per_cm": 0.7}, "Nb": {"coordination": 6.1, "bond_A": 2.031, "bader_charge_e": 2.88, "mean_born_charge_e": 6.2, "shift_against_O_pm_per_MV_per_cm": 0.94}, "O": {"coordination": 3.3, "bond_A": 2.127, "bader_charge_e": -1.35, "mean_born_charge_e": -2.59}}, "mean_stress_in_the_plane_GPa": 0.0, "effective_polar_frequency_per_cm": 320, "ions'_part_of_the_permittivity_33": {"linear": 18.4, "between fields of ±1 MV/cm": 18.4}}}}, "changes": {"from": "HfO2 with La on 6.25% of the cation sites and Nb on 6.25% of the cation sites, as a (001) film at 0% biaxial strain", "the polar phase's static permittivity normal to the film": {"r²SCAN+rVV10": 2.7, "r²SCAN": 4.4, "PBEsol": 2.9, "LDA": 1.8, "methods_agree_on_the_sign": "yes"}, "the polar phase's e33, in C/m²": {"r²SCAN+rVV10": -0.78, "r²SCAN": -1.15, "PBEsol": -0.77, "LDA": -0.59, "methods_agree_on_the_sign": "yes"}, "the polar phase's d33 with its plane clamped, in pm/V": {"r²SCAN+rVV10": -2.76, "r²SCAN": -4.44, "PBEsol": -2.82, "LDA": -2.21, "methods_agree_on_the_sign": "yes"}}, "r²SCAN+rVV10_structure_of_the_polar_phase": {"cell_A": [[10.724, 0.0, 0.0], [0.0, 10.319, 0.0], [0.03, 0.085, 10.048]], "fractional_positions": {"La": "0.9938 0.9993 0.9984; 0.4935 0.5020 0.5012", "Hf": "0.9838 0.9920 0.4979; 0.0139 0.7534 0.7467; 0.0128 0.7548 0.2497; 0.9862 0.4919 0.9999; 0.9846 0.4917 0.5003; 0.0184 0.2570 0.7430; 0.0178 0.2608 0.2553; 0.7644 0.9931 0.7503; 0.7640 0.9914 0.2506; 0.7376 0.7592 0.0049; 0.7339 0.7642 0.5038; 0.7673 0.4918 0.2470; 0.7280 0.2584 0.9997; 0.7356 0.2508 0.4965; 0.4831 0.9922 0.0008; 0.4858 0.9925 0.5046; 0.5117 0.7619 0.7553; 0.5173 0.7601 0.2466; 0.4855 0.4937 0.9991; 0.5121 0.2538 0.7506; 0.2645 0.9881 0.7498; 0.2634 0.9906 0.2494; 0.2332 0.7500 0.9960; 0.2288 0.7585 0.4966; 0.2632 0.4889 0.7509; 0.2654 0.4945 0.2494; 0.2337 0.2593 0.0021; 0.2370 0.2563 0.5011", "Nb": "0.7667 0.4928 0.7517; 0.5128 0.2549 0.2507", "O": "0.8565 0.8483 0.8670; 0.8857 0.8581 0.6238; 0.8616 0.8613 0.3773; 0.8742 0.8445 0.1318; 0.9302 0.5850 0.8170; 0.8121 0.5895 0.5826; 0.9276 0.5929 0.3262; 0.8181 0.5900 0.0729; 0.8507 0.3662 0.8752; 0.8928 0.3605 0.6269; 0.8606 0.3601 0.3777; 0.8909 0.3612 0.1269; 0.9186 0.1034 0.8032; 0.8158 0.0893 0.5656; 0.9313 0.0943 0.3208; 0.8040 0.1008 0.0814; 0.6125 0.8840 0.8784; 0.6362 0.9080 0.6252; 0.6115 0.8887 0.3770; 0.6361 0.8953 0.1252; 0.6864 0.6390 0.8260; 0.5757 0.6840 0.5860; 0.6760 0.6473 0.3346; 0.5705 0.6590 0.0723; 0.6062 0.3892 0.8728; 0.6562 0.3823 0.6345; 0.6144 0.3711 0.3618; 0.6370 0.3929 0.1222; 0.6723 0.1501 0.8325; 0.5651 0.1620 0.5729; 0.6754 0.1505 0.3237; 0.5583 0.1629 0.0817; 0.3636 0.8583 0.8803; 0.3887 0.8620 0.6313; 0.3599 0.8667 0.3800; 0.3929 0.8621 0.1285; 0.4331 0.5933 0.8208; 0.3050 0.6026 0.5833; 0.4206 0.6040 0.3047; 0.3177 0.5877 0.0662; 0.3606 0.3617 0.8807; 0.3766 0.3454 0.6331; 0.3599 0.3503 0.3669; 0.3950 0.3560 0.1284; 0.4279 0.0915 0.8247; 0.3182 0.0893 0.5718; 0.4364 0.1016 0.3211; 0.3157 0.0906 0.0733; 0.1240 0.8755 0.8631; 0.1354 0.8920 0.6200; 0.1068 0.8908 0.3719; 0.1496 0.8763 0.1314; 0.1739 0.6444 0.8279; 0.0597 0.6597 0.5704; 0.1763 0.6545 0.3256; 0.0629 0.6579 0.0718; 0.1081 0.3839 0.8760; 0.1376 0.3927 0.6246; 0.1128 0.3920 0.3777; 0.1415 0.4033 0.1241; 0.1755 0.1475 0.8317; 0.0696 0.1576 0.5713; 0.1831 0.1535 0.3268; 0.0760 0.1790 0.0860"}}, "notes_on_the_results": {"doubts": ["The polar phase's softest strain has a modulus of 58 GPa in r²SCAN+rVV10, 37 GPa in r²SCAN, 53 GPa in PBEsol and 70 GPa in LDA, so the constants d that involve it are uncertain."]}, "run_times": ["one phase's search with PET-MAD, and its r²SCAN+rVV10 relaxations in our DFT code, 6 runs (96 atoms): 222 to 1,379 s each on 8 vCPUs (AMD EPYC).", "one phase's r²SCAN+rVV10 relaxations in our DFT code as a clamped film, with starts and steps from PET-MAD, 3 runs (96 atoms): 230 to 397 s each on 8 vCPUs (AMD EPYC).", "r²SCAN+rVV10 relaxations and responses to fields and strains, for 2 phases, in our DFT code (96 atoms): 2,396 s on 16 vCPUs (AMD EPYC).", "the phases relaxed again in r²SCAN, in our DFT code, with steps from PET-MAD (96 atoms): 266 s on 8 vCPUs (Intel Xeon).", "r²SCAN relaxations and responses to fields and strains, for 2 phases, in our DFT code (96 atoms): 4,626 s on 16 vCPUs (Intel Xeon).", "the phases relaxed again in PBEsol, in our DFT code, with steps from PET-MAD (96 atoms): 128 s on 8 vCPUs (AMD EPYC).", "PBEsol relaxations and responses to fields and strains, for 2 phases, in our DFT code (96 atoms): 3,405 s on 16 vCPUs (Intel Xeon).", "the phases relaxed again in LDA, in our DFT code, with steps from PET-MAD (96 atoms): 163 s on 8 vCPUs (AMD EPYC).", "LDA relaxations and responses to fields and strains, for 2 phases, in our DFT code (96 atoms): 852 s on 16 vCPUs (AMD EPYC).", "HSE06 single points in our DFT code, with a search for lower electronic states (96 atoms): 24 s on one H100."]}